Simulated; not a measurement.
{"formula": "MgSiO3", "space_group": "C2/c", "property": "surface energy and band edges", "of": {"face": "(0 1 0)", "termination": "half a plane of O, with Mg at 0.09 Å beneath it as cut"}, "method": {"name": "r²SCAN on a slab, with HSE06 for the band edges that are marked so", "program": "dft", "known_error": "In our tests on ten faces, ionisation energies were on average 0.4 eV off in HSE06 and 0.8 in r²SCAN, and up to 1.1 and 1.7 too low (MgO), and seven faces' affinities 0.3 and 0.4 eV off on average, and up to 0.9 and 1.2; the surface energy is untested."}, "notes": ["The band edges are the crystal's own, and leave out the face's states in the gap.", "The cut leaves half of one plane on each side, and a face that ends in a whole plane can have very different values.", "The cut breaks 16.2 Mg–O (2.01 to 2.05 Å) bonds per nm², for the two new faces together.", "The slab is bare and stoichiometric. A learned potential (PET-OMat) chose its cut and starting positions, from which r²SCAN relaxed it, with its middle held. A reconstruction may have been missed.", "The remaining notes are on the crystal's structure and ground state.", "The gap in r²SCAN is typically 20 to 30% too narrow, by our tests."], "structure": {"cell": {"a": 10.064, "b": 8.719, "c": 5.309, "beta": 112.5}, "sites": [["Mg", "4e", 0, 0.0976, 0.25], ["Mg", "4e", 0, 0.7378, 0.25], ["Si", "8f", 0.2081, 0.4097, 0.2039], ["O", "8f", 0.1183, 0.0931, 0.6647], ["O", "8f", 0.1222, 0.2521, 0.1579], ["O", "8f", 0.1513, 0.4709, 0.8827]], "relaxed_in": "r²SCAN", "starting_structure": "a calculated one from the Materials Project", "slab": {"atoms": 100, "thickness_A": 21.8, "surface_cell": {"a": 5.31, "b": 9.41, "gamma": 98.9}}}, "values": {"surface_energy_J_per_m2": 1.27, "ionisation_energy_eV": 7.95, "electron_affinity_eV": 2.46, "ionisation_energy_hse06_eV": 8.78, "electron_affinity_hse06_eV": 2.2, "gap_at_face_eV": 4.62, "filled_surface_states_above_valence_top_eV": 0.66, "empty_surface_states_below_conduction_bottom_eV": 0.21, "tensile_surface_stress_averaged_over_directions_N_per_m": 0.7, "outer_atoms_move_out_from_slab_middle_A": {"O": 0.04}}, "ground_state": {"method": "r²SCAN", "program": "dft", "energy_above_hull_meV_per_atom": 7, "magnetic_order": "none"}, "notes_on_the_results": {"notes": ["The remaining notes are on the crystal's structure and ground state.", "The crystal lies 7 meV per atom above another structure of this formula, a measured one (COD 1548551) in space group P2_1/c."]}, "run_times": {"this_property": ["The learned potential PET-OMat, first guess at the structure, which DFT may not use (20 atoms): 9 s on 4 vCPUs (Intel Xeon).", "The learned potential PET-OMat, screening and relaxations of candidate slabs, 3 runs (at most 128 atoms): from 4.3 min (1 face) to 16 min (13 faces) on 16 vCPUs (AMD EPYC), summing to 25 min.", "r²SCAN relaxation in a fixed cell (40 atoms, 12 k-points, cell with vacuum, 5 steps): 3 s on one H100 GPU.", "r²SCAN relaxation in a fixed cell, 5 runs (cell with vacuum): from 13 s (60 atoms, 8 k-points, 5 steps) to 55 s (100 atoms, 9 k-points, 10 steps) on 16 vCPUs (AMD EPYC), summing to 2.3 min.", "r²SCAN single point, 7 runs (cell with vacuum): from 10 s (60 atoms, 6 k-points) to 42 s (100 atoms, 16 k-points) on 16 vCPUs, summing to 2.4 min.", "r²SCAN single point, 4 runs: from 7 s (20 atoms, 4×4×4 k-mesh) to 12 s (40 atoms, 6 k-points, cell with vacuum) on 4 vCPUs (AMD EPYC), summing to 35 s.", "r²SCAN single point with band energies, 3 runs (cell with vacuum): from 39 s (60 atoms, 16 k-points, bands at 29 k-points) to 73 s (100 atoms, 16 k-points, bands at 20 k-points) on 16 vCPUs (AMD EPYC), summing to 2.9 min.", "r²SCAN single point with band energies, 2 runs (20 atoms, bands at 1 k-point): 5 s (30 k-points) and 6 s (36 k-points) on 4 vCPUs (AMD EPYC).", "HSE06 single point with band energies (20 atoms, 30 k-points, bands at 1 k-point): 16 s on 16 vCPUs (AMD EPYC).", "HSE06 single point, 2 runs (6 k-points, cell with vacuum): 3.6 min (40 atoms) and 5.8 min (60 atoms) on 16 vCPUs (AMD EPYC).", "Together these used 11 vCPU-hours and 3 s of an H100.", "These runs were for 3 cuts of its faces together."]}}